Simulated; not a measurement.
{"formula": "Na4CaH6", "space_group": "Cmcm", "property": "refractive index and optical absorption", "method": {"name": "r²SCAN by independent particles, moved to HSE06's gap, without excitons, local fields, phonons or spin–orbit coupling", "program": "dft", "known_error": "In our tests on 54 crystals with direct gaps over 1.2 eV, it missed the refractive index measured below the gap by 3% on average, while Abbe numbers were about a quarter too high, and absorption near the edge was often only half the measured."}, "notes": ["Coordinates of k are in the reciprocal axes of the conventional cell.", "The remaining notes are on the crystal's structure and ground state.", "The gap in r²SCAN is typically 20 to 30% too narrow, by our tests."], "structure": {"cell": {"a": 3.335, "b": 11.091, "c": 16.223}, "sites": [["Na", "8f", 0, 0.0932, 0.1336], ["Na", "8f", 0, 0.3619, 0.0446], ["Ca", "4c", 0, 0.8338, 0.25], ["H", "4a", 0, 0, 0], ["H", "4c", 0, 0.1985, 0.25], ["H", "8f", 0, 0.2697, 0.594], ["H", "8f", 0, 0.4385, 0.1716]], "relaxed_in": "r²SCAN", "starting_structure": "a calculated one from the Alexandria database"}, "values": {"refractive_index_at_long_wavelengths": 1.7, "electronic_permittivity": 2.9, "refractive_index_at_589_nm": 1.76, "refractive_index_at_589_nm_by_polarisation": {"along a": 1.76, "along b": 1.75, "along c": 1.76}, "birefringence_at_long_wavelengths": 0.012, "birefringence_at_589_nm": 0.01, "abbe_number": 20, "onset_of_direct_absorption_at_1_per_μm_eV": 4.88, "onset_above_band_gap_eV": 0.74, "onset_of_direct_absorption_at_10_per_μm_eV": 5.26, "direct_absorption_at_589_nm_per_μm": 0, "efficiency_of_an_ideal_solar_cell_0.5_μm_thick_by_direct_absorption_percent": 0.0}, "ground_state": {"method": "r²SCAN", "program": "dft", "energy_above_hull_meV_per_atom": 36, "magnetic_order": "none"}, "notes_on_the_results": {"notes": ["Every transition is moved up by 0.63 eV, which makes the least direct gap 4.34 eV, as in HSE06. The band gap in HSE06 is 4.14 eV, and without phonons nothing is absorbed between the two.", "The transition across r²SCAN's least direct gap, at a point near k = (0, 0, 0.18), is weak: its Kane energy 2|p|²/m is 0.03 eV, as a mean over polarisations (0.00 along a, 0.08 along b and 0.00 along c). The first transition at that point whose mean Kane energy is 1 eV or more lies 0.80 eV higher.", "Direct absorption that is under 1 per μm, but can still matter in a thick piece, begins at the least direct gap of 4.34 eV.", "Some polarisation reaches 1 per μm at 4.68 eV, and at 5.14 eV all of them do, a spread of 0.46 eV. By axis, it is first reached at 5.14 eV along a, 4.68 eV along b and 5.07 eV along c.", "Up to 11 eV, the mean ε₂, smoothed by 0.1 eV, has peaks of 8.2 at 5.9 eV and 5.6 at 6.9 eV.", "The onsets share the error of HSE06's gap. In our tests on crystals other than halides to which it gave 4 to 6 eV, HSE06 missed 14 measured band gaps by 0.4 eV on average, nearly always too narrow, and 28 edges of absorption by as much, either way."]}, "run_times": {"this_property": ["HSE06 single point with band energies (22 atoms, 20 k-points, bands at 5 k-points): 35 s on 16 vCPUs (Intel Xeon).", "r²SCAN single point with independent-particle optics (22 atoms, 54 k-points, 127 bands, k·p interpolation between the k-points): 99 s on 4 vCPUs (Intel Xeon).", "r²SCAN single point with independent-particle optics (22 atoms, 54 k-points, 1 k-point for the optics, 48 empty bands): 25 s on 4 vCPUs (Intel Xeon).", "Together these used 18 vCPU-minutes."]}}